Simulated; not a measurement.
{"material": "amorphous Ge₄₀Sb₁₄Te₄₆", "nominal_atomic_percent": {"Ge": 40.0, "Sb": 14.0, "Te": 46.0}, "how_its_cells_were_made": "A learned potential (a NEP) cooled 6 melts of about 100 atoms (starting temperature 1200 K) at 0.7 K/ps, under 0.3 GPa, and another, PET-MAD, annealed them. VASP, in r²SCAN+rVV10 without spin, then relaxed each glass's atoms and volume at 0 K. The melts were cooled under a load, which was chosen to bring six trial glasses near their measured densities. So fast a quench leaves more disorder than a real glass has, and the composition may really crystallise or unmix.", "cell": "Number 5 of 6. One cell's values scatter about the glass's.", "atoms_in_the_cell": {"Ge": 40, "Sb": 14, "Te": 46}, "structure": {"method": "A learned potential's quench, last relaxed in r²SCAN+rVV10 by our DFT code.", "cubic_cell_side_angstrom": 14.564, "positions_angstrom": {"Ge": [[11.07, 7.11, 7.16], [10.19, 10.85, 8.27], [5.71, 7.73, 1.13], [11.15, 13.8, 5.5], [7.78, 4.08, 14.41], [10.08, 7.31, 1.77], [11.46, 11.15, 10.37], [2.24, 0.74, 0.38], [2.5, 8.03, 12.92], [4.58, 4.86, 12.79], [1.1, 6.84, 2.87], [0.55, 0.5, 4.96], [0.54, 4.37, 13.99], [7.73, 5.25, 7.81], [9.45, 12.8, 6.96], [6.44, 0.65, 2.12], [3.45, 11.09, 0.58], [3.06, 3.08, 5.2], [4.54, 9.23, 13.86], [6.59, 1.02, 12.93], [14.0, 5.21, 11.86], [10.99, 11.0, 2.7], [5.06, 4.01, 10.39], [5.44, 3.77, 5.16], [13.83, 10.7, 9.94], [10.27, 0.54, 3.56], [0.26, 8.55, 9.19], [11.71, 4.17, 1.45], [9.42, 9.69, 4.38], [0.3, 2.35, 0.92], [0.39, 11.3, 12.02], [13.79, 4.03, 5.92], [4.2, 13.4, 3.85], [2.66, 10.89, 7.51], [4.21, 7.11, 7.53], [7.05, 2.63, 3.63], [12.55, 14.42, 2.03], [14.11, 4.7, 8.55], [2.59, 5.75, 13.93], [3.54, 13.65, 11.99]], "Sb": [[13.91, 0.03, 9.04], [6.72, 12.96, 9.53], [3.38, 9.49, 4.08], [10.58, 9.88, 12.61], [4.88, 0.53, 10.22], [8.08, 11.18, 13.47], [8.11, 0.36, 7.84], [9.62, 1.8, 9.89], [2.62, 7.7, 10.23], [8.41, 7.02, 5.82], [7.69, 11.63, 5.34], [3.27, 14.01, 8.01], [13.82, 13.42, 13.36], [9.97, 5.38, 3.79]], "Te": [[10.28, 5.64, 14.2], [4.8, 13.39, 14.28], [6.17, 3.15, 7.54], [11.74, 13.77, 10.75], [0.07, 9.01, 13.26], [5.33, 14.31, 6.15], [1.83, 1.88, 7.25], [11.14, 12.51, 0.45], [0.96, 8.82, 6.69], [5.09, 9.62, 7.11], [1.37, 0.59, 12.19], [3.24, 5.58, 1.89], [8.46, 1.19, 0.38], [12.25, 8.85, 1.87], [13.79, 6.03, 1.01], [10.05, 4.41, 8.7], [12.31, 1.11, 6.93], [1.49, 9.47, 1.95], [9.53, 7.87, 10.98], [12.76, 6.92, 9.46], [5.29, 10.89, 2.55], [8.43, 13.52, 11.67], [7.41, 4.95, 2.38], [6.08, 6.49, 9.6], [0.68, 13.22, 1.27], [12.89, 12.32, 4.18], [5.55, 6.44, 5.09], [13.7, 2.32, 3.46], [12.67, 6.39, 5.14], [4.98, 2.83, 14.4], [8.26, 13.34, 3.08], [11.54, 9.67, 6.34], [1.57, 5.21, 5.31], [2.8, 11.34, 11.06], [9.17, 2.4, 5.18], [1.72, 5.02, 10.28], [12.41, 1.95, 14.45], [8.23, 9.29, 8.95], [6.59, 6.48, 13.43], [13.09, 3.1, 10.49], [8.22, 9.09, 1.29], [6.1, 10.0, 11.85], [7.59, 3.16, 11.4], [2.76, 1.18, 3.37], [2.17, 11.94, 4.96], [14.21, 12.11, 7.77]]}}, "density": {"method": "The volume that VASP's r²SCAN+rVV10 gave after the learned potential's quench.", "known_error": "It was about 4% under the measured density in 32 chalcogenide glasses and films.", "g_per_cm3": 5.63}, "thermal_conductivity": {"method": "Calculated by the harmonic theory of Allen and Feldman, in r²SCAN+rVV10 without spin, by our plane-wave PAW DFT code. That relaxed the cell's atoms again at its volume, to 0.003 eV/Å, and found its force constants by perturbation theory, at 300 eV and Γ. They were interpolated to 4×4×4 wavevectors. The long-ranged forces of the Born charges are left out in this cell, where the filled and empty levels at that k-point, which may be a defect's, lie within 0.5 eV, and the levels there are smeared by 0.05 eV. A mode's diffusivity sums its couplings to the others by the heat flux, and we gave that sum's delta function a Gaussian's standard deviation of 0.32 meV, which is four spacings of the lower half of the modes. The modes have Bose–Einstein statistics, and the structure is frozen at every temperature. Anharmonicity, the long free paths of sound waves, any electrons' heat and a film's interfaces are left out.", "known_error": "It usually reads low, and it failed its check on changes. For about 35 chalcogenide glasses and films at room temperature, it gave a median of about 0.75 of the measured value, and 0.6 to 1.15 for eight in ten. Most bulk selenides read about 0.7, as did Ge₂Sb₂Te₅, the best-measured film, while one laboratory's films and two Te-rich glasses mostly read high. It followed the changes among bulk Ge–Ga–Se glasses, but among like tellurides it did worse than assuming none. Other temperatures are unchecked, and many such glasses soften or crystallise below 600 K.", "at_300_k_w_per_m_k": 0.171, "along_x_y_and_z_at_300_k_w_per_m_k": [0.165, 0.175, 0.173], "by_temperature_w_per_m_k": {"100 K": 0.16, "150 K": 0.167, "200 K": 0.169, "250 K": 0.171, "300 K": 0.171, "400 K": 0.172, "500 K": 0.172, "600 K": 0.172}}, "run_times": ["r²SCAN+rVV10 relaxation, perturbation theory and Allen–Feldman sums in our DFT code (100 atoms): 969 s on 16 vCPUs (AMD EPYC)."]}